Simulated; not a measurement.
{"formula": "MnV5O12", "space_group": "C2", "property": "surface energy and work function", "of": {"face": "(0 0 1)", "terminations": ["half a plane of O, with O at 0.61 Å and O at 1.15 Å beneath it as cut", "half a plane of O, with O at 0.34 Å and MnV2O2 at 1.03 Å beneath it as cut"]}, "method": {"name": "r²SCAN on a slab", "program": "dft", "known_error": "In our r²SCAN tests on four faces of Fe and Ni, work functions were 0.25 to 1.0 eV too low, and Fe's mean surface energy matched measurement; other magnets' are untested."}, "notes": ["The slab was started in the crystal's magnetic order, and no other was tried at the face.", "The surface stress is rough: in our test on one face of a metal, it went from 0.8 to 1.9 N/m with the mesh and the thickness.", "The moments are sizes, for each element's outermost atoms, however deep those lie. Each is within a sphere whose radius is about 0.4 of its atom's shortest bond, so a change in that bond at the face changes the value by that alone.", "The cut leaves half of one plane on each side, and a face that ends in a whole plane can have very different values.", "The cut breaks 6.7 V–O (1.76 to 2.05 Å) and 2.2 Mn–O (2.21 Å) bonds per nm², for the two new faces together.", "The slab's two sides differ, so its energy and stress are their means, and any pair of numbers is in the order of the terminations.", "In r²SCAN+U (U = 1.7 eV on Mn and 1 eV on V) the crystal has a gap of 0.35 eV. Here it's relaxed and cut without the U, which our slabs keep only for closed shells, or for magnets with a clear gap. The slab's d or f electrons may still have settled in other orbitals than the crystal's, which isn't checked directly.", "The slab's atoms weren't shaken in DFT, so any distortion that orders the orbitals at the face may have been missed. In our tests with a U on six faces whose ions have a choice of orbitals, shaking lowered two surface energies, by 12 and 23%.", "The slab is bare and stoichiometric. A learned potential (PET-OMat) chose its cut and starting positions, from which r²SCAN relaxed it, with its middle held. A reconstruction may have been missed, and no other thickness was tried.", "The remaining notes are on the crystal's structure and ground state.", "r²SCAN can choose the wrong magnetic order, or give one to a crystal that really has none."], "caution": "The crystal's structure or ground state is in some doubt; see the notes after the results.", "values": {"mean_surface_energy_J_per_m2": 1.04, "work_function_eV": [5.64, 5.03], "mean_tensile_surface_stress_averaged_over_directions_N_per_m": 1.0, "outer_atoms_move_out_from_slab_middle_A": [{"O": -0.14}, {"O": -0.04}], "moment_within_spheres_of_topmost_atoms_μB": [{"V": {"least": 0.06, "greatest": 1.31}, "Mn": 3.92}, {"V": {"least": 0.08, "greatest": 0.85}, "Mn": 3.93}], "their_moment_within_spheres_in_the_crystal_μB": [{"V": {"least": 0.32, "greatest": 1.63}, "Mn": 3.92}, {"V": 0.25, "Mn": 3.92}]}, "structure": {"cell": {"a": 9.967, "b": 8.981, "c": 5.769, "beta": 110.43}, "sites": [["Mn", "2a", 0, -0.0029, 0], ["V", "2b", 0, 0.8225, 0.5], ["V", "4c", 0.2005, 0.4987, 0.4881], ["V", "4c", 0.2039, 0.3177, 0.9961], ["O", "4c", 0.1136, 0.836, 0.8716], ["O", "4c", 0.116, 0.9864, 0.403], ["O", "4c", 0.134, 0.4188, 0.1908], ["O", "4c", 0.1368, 0.6723, 0.4751], ["O", "4c", 0.1435, 0.3931, 0.6959], ["O", "4c", 0.1528, 0.1419, 0.9864]], "relaxed_in": "r²SCAN", "starting_structure": "a calculated one from the Alexandria database", "slab": {"atoms": 72, "thickness_A": 10.8, "surface_cell": {"a": 6.71, "b": 13.42, "gamma": 84.0}}}, "ground_state": {"method": "r²SCAN", "program": "dft", "energy_above_hull_meV_per_atom": 34, "magnetic_order": "ferromagnetic"}, "notes_on_the_results": {"notes": ["Another cut of this face gives 1.05 J/m², as the mean of its two sides.", "The remaining notes are on the crystal's structure and ground state.", "Without a U, the gap in r²SCAN of a compound with moments on an open d shell can be several times too narrow."]}, "run_times": {"this_property": ["The learned potential PET-OMat, first guess at the structure, which DFT may not use (18 atoms): 14 s on 4 vCPUs (Intel Xeon).", "The learned potential PET-OMat, screening and relaxations of candidate slabs, 4 runs: from 99 s (at most 96 atoms, 1 face) to 6.6 min (at most 96 atoms, 12 faces) on 16 vCPUs (AMD EPYC), summing to 16 min.", "r²SCAN relaxation in a fixed cell, 6 runs (spin-polarised, cell with vacuum): from 1.7 min (36 atoms, 42 k-points, 6 steps) to 14 min (72 atoms, 18 k-points, 10 steps) on 16 vCPUs, summing to 41 min.", "r²SCAN single point, 10 runs (spin-polarised): from 1.7 min (36 atoms, 90 k-points, cell with vacuum) to 15 min (72 atoms, 45 k-points, cell with vacuum) on 16 vCPUs, summing to 59 min.", "Together these used 31 vCPU-hours.", "These runs were for 6 cuts of its faces together."]}}